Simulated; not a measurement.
{"formula": "P3N5", "space_group": "C2/c", "property": "shifts of the vibrations at Γ with pressure", "method": {"name": "harmonic modes at Γ, from force constants by perturbation theory in r²SCAN, in cells with 2% less and more volume, with the shape and atoms relaxed", "program": "The DFT code, with our own scripts for the modes and their slopes", "known_error": "In our tests on 14 insulators without moments, half of 62 measured slopes, all under 10 cm⁻¹ per GPa, were met within 0.4, and nine in ten within 1.1."}, "notes": ["A Grüneisen parameter is −d ln ν/d ln V, and a slope is that times the frequency over the bulk modulus, both at zero pressure and 0 K.", "In our tests, two codes' Grüneisen parameters differed by up to 0.15 for lines above 170 cm⁻¹, and mostly by up to 0.4 for those from 90 to 150, and none under 90 was compared. For a line near 90 cm⁻¹ that pressure softens fast, they were −5.9 and −4.4.", "Polar modes are taken at their transverse frequencies.", "The cell's angles change too, so the axes' changes needn't add up to the volume's.", "The remaining notes are on the crystal's structure and ground state.", "A measured crystal that otherwise matches it is reported with a distortion to a lower symmetry, which the calculated one lacks.", "The gap in r²SCAN is typically 20 to 30% too narrow, by our tests."], "caution": "Some of these results are doubtful; see the notes after them.", "structure": {"cell": {"a": 8.132, "b": 5.862, "c": 9.183, "beta": 115.73}, "sites": [["P", "4e", 0, 0.4825, 0.25], ["P", "8f", 0.134, 0.2041, 0.0551], ["N", "4a", 0, 0, 0], ["N", "8f", 0.1315, 0.3612, 0.1914], ["N", "8f", 0.1448, 0.3554, 0.9001]], "relaxed_in": "r²SCAN", "starting_structure": "a measured one from the Crystallography Open Database"}, "values": {"highest_mode_slope_cm-1_per_GPa": 11.4, "highest_mode_gruneisen_parameter": 1.22, "least_gruneisen_parameter_of_modes_from_50_cm-1": null, "modes": [{"frequency_cm-1": 58, "symmetry": "Bu", "allowed_in": "infrared", "gruneisen_parameter": -29.7, "slope_cm-1_per_GPa": -11.6, "kinetic_energy_and_motion": "N 95%"}, {"frequency_cm-1": 167, "symmetry": "Bg", "allowed_in": "Raman", "gruneisen_parameter": null, "slope_cm-1_per_GPa": null, "kinetic_energy_and_motion": "N 74%, P 26%"}, {"frequency_cm-1": 168, "symmetry": "Au", "allowed_in": "infrared", "gruneisen_parameter": -1.9, "slope_cm-1_per_GPa": -2.1, "kinetic_energy_and_motion": "N 80%, P 20%"}, {"frequency_cm-1": 189, "symmetry": "Ag", "allowed_in": "Raman", "gruneisen_parameter": null, "slope_cm-1_per_GPa": null, "kinetic_energy_and_motion": "N 74%, P 26%"}, {"frequency_cm-1": 207, "symmetry": "Bu", "allowed_in": "infrared", "gruneisen_parameter": 0.57, "slope_cm-1_per_GPa": 0.8, "kinetic_energy_and_motion": "N 53%, P 47%"}, {"frequency_cm-1": 222, "symmetry": "Au", "allowed_in": "infrared", "gruneisen_parameter": -0.8, "slope_cm-1_per_GPa": -1.2, "kinetic_energy_and_motion": "N 78%, P 22%"}, {"frequency_cm-1": 243, "symmetry": "Au", "allowed_in": "infrared", "gruneisen_parameter": 0.66, "slope_cm-1_per_GPa": 1.1, "kinetic_energy_and_motion": "N 71%, P 29%"}, {"frequency_cm-1": 277, "symmetry": "Bu", "allowed_in": "infrared", "gruneisen_parameter": 0.42, "slope_cm-1_per_GPa": 0.8, "kinetic_energy_and_motion": "N 95%"}, {"frequency_cm-1": 289, "symmetry": "Bg", "allowed_in": "Raman", "gruneisen_parameter": 0.53, "slope_cm-1_per_GPa": 1.0, "kinetic_energy_and_motion": "N 76%, P 24%"}, {"frequency_cm-1": 323, "symmetry": "Au", "allowed_in": "infrared", "gruneisen_parameter": -0.14, "slope_cm-1_per_GPa": -0.3, "kinetic_energy_and_motion": "N 61%, P 39%"}, {"frequency_cm-1": 356, "symmetry": "Ag", "allowed_in": "Raman", "gruneisen_parameter": 0.55, "slope_cm-1_per_GPa": 1.3, "kinetic_energy_and_motion": "P 71%, N 29%"}, {"frequency_cm-1": 358, "symmetry": "Bg", "allowed_in": "Raman", "gruneisen_parameter": -0.03, "slope_cm-1_per_GPa": -0.1, "kinetic_energy_and_motion": "N 72%, P 28%"}, {"frequency_cm-1": 394, "symmetry": "Bu", "allowed_in": "infrared", "gruneisen_parameter": 0.31, "slope_cm-1_per_GPa": 0.8, "kinetic_energy_and_motion": "N 73%, P 27%"}, {"frequency_cm-1": 419, "symmetry": "Ag", "allowed_in": "Raman", "gruneisen_parameter": 0.79, "slope_cm-1_per_GPa": 2.2, "kinetic_energy_and_motion": "N 88%"}, {"frequency_cm-1": 422, "symmetry": "Bg", "allowed_in": "Raman", "gruneisen_parameter": 0.89, "slope_cm-1_per_GPa": 2.5, "kinetic_energy_and_motion": "N 51%, P 49%"}, {"frequency_cm-1": 443, "symmetry": "Bg", "allowed_in": "Raman", "gruneisen_parameter": 0.55, "slope_cm-1_per_GPa": 1.6, "kinetic_energy_and_motion": "P 88%"}, {"frequency_cm-1": 446, "symmetry": "Ag", "allowed_in": "Raman", "gruneisen_parameter": 0.19, "slope_cm-1_per_GPa": 0.6, "kinetic_energy_and_motion": "P 66%, N 34%"}, {"frequency_cm-1": 449, "symmetry": "Bu", "allowed_in": "infrared", "gruneisen_parameter": 0.82, "slope_cm-1_per_GPa": 2.5, "kinetic_energy_and_motion": "N 78%, P 22%"}, {"frequency_cm-1": 465, "symmetry": "Au", "allowed_in": "infrared", "gruneisen_parameter": 0.38, "slope_cm-1_per_GPa": 1.2, "kinetic_energy_and_motion": "N 79%, P 21%"}, {"frequency_cm-1": 483, "symmetry": "Au", "allowed_in": "infrared", "gruneisen_parameter": 1.08, "slope_cm-1_per_GPa": 3.5, "kinetic_energy_and_motion": "N 83%, P 17%"}, {"frequency_cm-1": 494, "symmetry": "Bu", "allowed_in": "infrared", "gruneisen_parameter": 0.13, "slope_cm-1_per_GPa": 0.4, "kinetic_energy_and_motion": "N 64%, P 36%"}, {"frequency_cm-1": 505, "symmetry": "Ag", "allowed_in": "Raman", "gruneisen_parameter": 0.68, "slope_cm-1_per_GPa": 2.3, "kinetic_energy_and_motion": "N 77%, P 23%"}, {"frequency_cm-1": 582, "symmetry": "Bg", "allowed_in": "Raman", "gruneisen_parameter": 0.42, "slope_cm-1_per_GPa": 1.6, "kinetic_energy_and_motion": "P 67%, N 33%"}, {"frequency_cm-1": 617, "symmetry": "Au", "allowed_in": "infrared", "gruneisen_parameter": 0.57, "slope_cm-1_per_GPa": 2.3, "kinetic_energy_and_motion": "P 53%, N 47%"}, {"frequency_cm-1": 673, "symmetry": "Bu", "allowed_in": "infrared", "gruneisen_parameter": 0.55, "slope_cm-1_per_GPa": 2.5, "kinetic_energy_and_motion": "P 97%"}, {"frequency_cm-1": 686, "symmetry": "Au", "allowed_in": "infrared", "gruneisen_parameter": 0.76, "slope_cm-1_per_GPa": 3.5, "kinetic_energy_and_motion": "P 67%, N 33%"}, {"frequency_cm-1": 776, "symmetry": "Ag", "allowed_in": "Raman", "gruneisen_parameter": 0.8, "slope_cm-1_per_GPa": 4.1, "kinetic_energy_and_motion": "P 58%, N 42%; stretches P–N"}, {"frequency_cm-1": 796, "symmetry": "Ag", "allowed_in": "Raman", "gruneisen_parameter": 0.86, "slope_cm-1_per_GPa": 4.6, "kinetic_energy_and_motion": "P 56%, N 44%"}, {"frequency_cm-1": 801, "symmetry": "Bg", "allowed_in": "Raman", "gruneisen_parameter": 1.21, "slope_cm-1_per_GPa": 6.5, "kinetic_energy_and_motion": "N 61%, P 39%; stretches P–N"}, {"frequency_cm-1": 829, "symmetry": "Bg", "allowed_in": "Raman", "gruneisen_parameter": 0.71, "slope_cm-1_per_GPa": 3.9, "kinetic_energy_and_motion": "P 82%, N 18%"}, {"frequency_cm-1": 837, "symmetry": "Bu", "allowed_in": "infrared", "gruneisen_parameter": 1.09, "slope_cm-1_per_GPa": 6.1, "kinetic_energy_and_motion": "P 65%, N 35%; stretches P–N"}, {"frequency_cm-1": 842, "symmetry": "Ag", "allowed_in": "Raman", "gruneisen_parameter": 0.87, "slope_cm-1_per_GPa": 4.9, "kinetic_energy_and_motion": "P 71%, N 29%"}, {"frequency_cm-1": 844, "symmetry": "Bu", "allowed_in": "infrared", "gruneisen_parameter": 0.79, "slope_cm-1_per_GPa": 4.5, "kinetic_energy_and_motion": "N 65%, P 35%; stretches P–N"}, {"frequency_cm-1": 877, "symmetry": "Au", "allowed_in": "infrared", "gruneisen_parameter": 0.81, "slope_cm-1_per_GPa": 4.7, "kinetic_energy_and_motion": "N 70%, P 30%; stretches P–N"}, {"frequency_cm-1": 915, "symmetry": "Bg", "allowed_in": "Raman", "gruneisen_parameter": 0.68, "slope_cm-1_per_GPa": 4.2, "kinetic_energy_and_motion": "P 69%, N 31%"}, {"frequency_cm-1": 940, "symmetry": "Bu", "allowed_in": "infrared", "gruneisen_parameter": 1.28, "slope_cm-1_per_GPa": 8.1, "kinetic_energy_and_motion": "N 83%, P 17%; stretches P–N"}, {"frequency_cm-1": 1029, "symmetry": "Au", "allowed_in": "infrared", "gruneisen_parameter": 1.26, "slope_cm-1_per_GPa": 8.7, "kinetic_energy_and_motion": "N 82%, P 18%; stretches P–N"}, {"frequency_cm-1": 1156, "symmetry": "Ag", "allowed_in": "Raman", "gruneisen_parameter": 0.96, "slope_cm-1_per_GPa": 7.4, "kinetic_energy_and_motion": "N 94%; stretches P–N"}, {"frequency_cm-1": 1170, "symmetry": "Bg", "allowed_in": "Raman", "gruneisen_parameter": 1.07, "slope_cm-1_per_GPa": 8.3, "kinetic_energy_and_motion": "N 92%; stretches P–N"}, {"frequency_cm-1": 1310, "symmetry": "Bu", "allowed_in": "infrared", "gruneisen_parameter": 0.63, "slope_cm-1_per_GPa": 5.5, "kinetic_energy_and_motion": "N 81%, P 19%; stretches P–N"}, {"frequency_cm-1": 1340, "symmetry": "Ag", "allowed_in": "Raman", "gruneisen_parameter": 0.25, "slope_cm-1_per_GPa": 2.3, "kinetic_energy_and_motion": "N 89%; stretches P–N"}, {"frequency_cm-1": 1351, "symmetry": "Au", "allowed_in": "infrared", "gruneisen_parameter": 0.25, "slope_cm-1_per_GPa": 2.2, "kinetic_energy_and_motion": "N 90%; stretches P–N"}, {"frequency_cm-1": 1400, "symmetry": "Bu", "allowed_in": "infrared", "gruneisen_parameter": 1.01, "slope_cm-1_per_GPa": 9.5, "kinetic_energy_and_motion": "N 88%; stretches P–N"}, {"frequency_cm-1": 1401, "symmetry": "Bg", "allowed_in": "Raman", "gruneisen_parameter": 0.24, "slope_cm-1_per_GPa": 2.3, "kinetic_energy_and_motion": "N 80%, P 20%; stretches P–N"}, {"frequency_cm-1": 1406, "symmetry": "Au", "allowed_in": "infrared", "gruneisen_parameter": 1.22, "slope_cm-1_per_GPa": 11.4, "kinetic_energy_and_motion": "N 84%, P 16%; stretches P–N"}], "bulk_modulus_GPa": 150, "percent_change_of_axes_for_1_percent_of_volume": {"a": 0.28, "b": 0.37, "c": 0.25}}, "measured": ["Measured on P3N5 (Imm2): bulk modulus 116 GPa (powder, synchrotron XRD in a diamond anvil cell to 32.6 GPa)."], "ground_state": {"method": "r²SCAN", "program": "dft", "energy_above_hull_meV_per_atom": 0, "magnetic_order": "none"}, "notes_on_the_results": {"notes": ["The lines at 167 and 189 cm⁻¹ move too unevenly on the two sides to have a single slope. Squeezing and stretching give Grüneisen parameters of −0.89 and −1.80 at 167 cm⁻¹; 1.02 and 0.12 at 189 cm⁻¹. Any other figure for such a line is the mean of the two sides', and counts as no value.", "The line at 58 cm⁻¹ would turn imaginary within the range of volume, so its slope holds only close to the relaxed crystal.", "A separate calculation of its harmonic spectrum, by frozen waves, found no imaginary mode at its own wavevectors.", "The remaining notes are on the crystal's structure and ground state.", "The crystal's relaxation began in space group Cc with 16 atoms in the primitive cell, and ended within 0.03 Å of the higher symmetry of space group C2/c."]}, "run_times": {"this_property": ["r²SCAN relaxation in a fixed cell, 7 runs (16 atoms, 192 k-points): from 11 s (1 step) to 23 s (5 steps) on 16 vCPUs (AMD EPYC), summing to 2.1 min.", "r²SCAN DFPT Γ-point phonons with their ground state, 3 runs (16 atoms, 50 k-points): 16 to 28 s each on 16 vCPUs (AMD EPYC), summing to 68 s.", "Together these used 52 vCPU-minutes."]}}